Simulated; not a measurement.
{"formula": "Sc3C2Sb", "space_group": "P6_3/mmc", "property": "orbital make-up of the electronic states", "method": {"name": "r²SCAN, with Löwdin's projections of the states", "program": "our DFT code", "known_error": "In our tests on 61 crystals, our DFT code and VASP agreed within 0.05 eV on a centre and 1 point on a share nine times in ten, but another choice of orbitals often changes a share by 10 to 60% of itself, and typically moves a centre by 0.1 eV, or by 0.3 for an early metal's d and 0.7 for a metal's p."}, "notes": ["Our DFT code projects the states on free atoms' orbitals, made orthogonal by Löwdin's method, and our own script averages over energy, so counts and shares are approximate.", "A shell's centre is the mean energy of the middle 80% of its filled states, over all its element's atoms, and its marks are the means around their 10% and 90% points. Its count includes its share of the bonds, so a formally empty shell has one too.", "Energies are from the Fermi level, and states are counted down to −17 eV. A shell may have gaps between its marks, so its centre is a mean and needn't be a level. Weight in a distant band can pull a mark far out, and the centre too.", "Densities of states are of both spins, and are converged to about 5%, except beside narrow peaks and in dips. Those at the Fermi level are averaged over about 0.1 eV, so beside a steep edge they take in its tail.", "The rest of the states lies in shells that aren't named, such as most elements' outer s, or in no orbital, as between the atoms. Most metals' empty p shells aren't projected on, so their neighbours' counts and shares take in part of that weight.", "The d shell of Sc is wide enough to take in part of the neighbours' states, so its weight in the filled states and at the Fermi level can be too high.", "These states are calculated without spin–orbit coupling, which would split Sb 5p."], "caution": "The crystal's structure or ground state is in some doubt; see the notes after the results.", "structure": {"cell": {"a": 3.362, "c": 20.321}, "sites": [["Sc", "2a", 0, 0, 0], ["Sc", "4f", "1/3", "2/3", 0.1235], ["C", "4f", "1/3", "2/3", 0.5708], ["Sb", "2b", 0, 0, 0.25]], "relaxed_in": "r²SCAN", "starting_structure": "a calculated one from the Open Quantum Materials Database"}, "values": {"filled_shells": {"Sc 3d": {"electrons_per_atom": 1.7, "centre_eV": null, "lower_mark_eV": null, "upper_mark_eV": -0.3}, "C 2p": {"electrons_per_atom": 3.5, "centre_eV": -1.11, "lower_mark_eV": -2.5, "upper_mark_eV": -0.3}, "Sb 5s": {"electrons_per_atom": 1.7, "centre_eV": -9.2, "lower_mark_eV": -11.2, "upper_mark_eV": -5.1}, "Sb 5p": {"electrons_per_atom": 3.5, "centre_eV": null, "lower_mark_eV": null, "upper_mark_eV": -0.7}}, "states_at_the_fermi_level_per_eV_per_atom": 0.53, "mean_states_per_eV_per_atom_in_ranges_from_the_fermi_level": {"−1.5 to 0 eV": 1.02, "−0.3 to 0 eV": 0.7, "0 to 0.3 eV": 0.2, "0 to 1.5 eV": 0.15}, "shares_at_the_fermi_level_percent": {"C 2p": 51, "Sc 3d": 35, "Sb 5p": 11, "Sb 5s": 1, "the rest": 2}, "states_at_the_fermi_level_per_eV_per_atom_of_its_element": {"Sc 3d": 0.37, "C 2p": 0.81, "Sb 5s": 0.025, "Sb 5p": 0.35}}, "ground_state": {"method": "r²SCAN", "program": "our DFT code", "energy_above_hull_meV_per_atom": 64, "magnetic_order": "ferromagnetic", "kind_of_order_is_decided_in_this_method": false}, "notes_on_the_results": {"notes": ["Part of Sc 3d lies far down, among the s bands, which pull its lower mark down to −7.3 eV, and can pull its centre too, which comes out at −1.68 eV, so neither is given as a value.", "Part of Sb 5p lies far down, among the s bands, which pull its lower mark down to −5.8 eV, and can pull its centre too, which comes out at −2.76 eV, so neither is given as a value.", "Within 1.5 eV of the Fermi level the density of states, per eV and atom and averaged over about 0.1 eV, is highest (1.86) at −0.70 eV. It stays above half of that from −1.08 to −0.43 eV. Within 1.5 eV of the Fermi level it is lowest (0.094) at +0.40 eV.", "The remaining notes are on the crystal's structure and ground state.", "The magnetic order is undecided, since no order with opposed spins was tried. DFT often gives a metal weak moments that the real one lacks, so this one's may not be real."]}, "run_times": {"this_property": ["Our DFT code, r²SCAN single point with density of states (12 atoms, 432 k-points, 1,936-point k-mesh for the density of states, spin-polarised): 35 s on 16 vCPUs (AMD EPYC)."]}}